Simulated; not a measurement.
{"reaction": "NHF2 → NF2 + H", "what": "Loss of H from difluoroamine as a radical, in the gas", "about": "Each species is calculated as one uncharged molecule in vacuum, in its lowest form found, whatever its form in a real solid, liquid or vapour. Molecules are chosen to fill series, and some have never been made.", "series": ["Loss of H from MHF2 as a radical, in the gas", "Loss of H from NHZ2 as a radical, in the gas", "Loss of H from NHₙF₃₋ₙ as a radical, in the gas"], "method": {"program": "The DFT code, in Gaussian basis sets, with all electrons and scalar relativity (X2C).", "structures": "Shapes, conformers and spins were searched with the learned potential OrbMol-v2. The lowest few of each spin were then relaxed in PBE0-D3(BJ), which also gave the harmonic vibrations. That used x2c-TZVPPall on C and H, and the energies' basis on other atoms.", "energies": "Single points on those structures, each with a search for lower electronic states, in x2c-TZVPPall (quadruple zeta from K on) with added diffuse functions, and with no counterpoise correction. Open shells are unrestricted, and so is a singlet where that lowers it. Each species has the spin that is lowest in ωB97M-V, which is the main method. ωB97M(2) is a double hybrid.", "CCSD(T)": "On restricted Hartree–Fock orbitals, in x2c-TZVPPall, plus MP2's change on going to x2c-QZVPPall with added diffuse functions. Hf to Hg instead have cc-pwCVTZ-PP and cc-pwCVQZ-PP, with core potentials. The valence is correlated, with any shells just under it, and the rest is frozen. It isn't extrapolated to a complete basis.", "thermal_terms": "An ideal gas at 1 bar, of rigid rotors with PBE0-D3(BJ)'s unscaled harmonic vibrations. The entropy of modes under about 100 cm⁻¹ is damped by Grimme's formula. Only one conformer counts, so entropies and free energies of floppy molecules are rough. All the methods share these terms, and the spin–orbit shift.", "charges_and_bond_orders": "Intrinsic charges and spin populations come from the DFT code's own form of intrinsic atomic orbitals, and bond orders are Wiberg–Mayer indices in similar orbitals.", "spin_orbit_coupling": "Only degenerate radicals' first-order lowering is counted, from their PBE0 orbitals, or for a free atom from the DFT code's built-in PBE atom."}, "check_against_measurements": "This reaction counts as unchecked, as the check had too few cases like it. On 36 measured main-group bond enthalpies (nearly all to H, halogens or alkyls, and none of them to Ga or In), ωB97M-V is off by a mean of 10 kJ/mol (3.1%), and passes the marks that were set beforehand.", "check_of_the_search": "Of 139 random reactions that were searched again, with 2.5 times the effort and other random starts, 0 of 263 species and 2 of 32 saddles came out over 4 kJ/mol lower. The largest fall in a barrier was 41 kJ/mol (13%). The reaction enthalpies moved by a mean of 0.1 kJ/mol (0.04%). That leaves out 1 whose repeat hadn't ended.", "products_less_reactants": {"enthalpy_at_298_K_kJ_per_mol": {"ωB97M-V": 308.0, "PBE0-D3(BJ)": 290.3, "r²SCAN-D4": 283.8, "ωB97M(2)": 306.3, "CCSD(T)": 309.5}, "agreement": "The 5 values agree on its sign. They span 26 kJ/mol, or 8% of ωB97M-V's.", "its_parts_kJ_per_mol": {"ωB97M-V electronic energy": 337.9, "spin–orbit shift": 0.0, "PBE0-D3(BJ) zero-point energy": -35.9, "heating to 298 K": 6.0}, "PBE0-D3(BJ)_entropy_at_298_K_J_per_mol_K": 112, "ωB97M-V_Gibbs_energy_at_1_bar_kJ_per_mol": {"298 K": 275, "500 K": 251, "700 K": 227}, "D3(BJ)_dispersion's_part_of_PBE0's_value_kJ_per_mol": 0.7}, "the_broken_bond_in_PBE0-D3(BJ)": {"ligand": "H", "distances_Å": {"N–H": 1.026}, "bond_order": 0.85, "relaxed_force_constant_N_per_m": 638, "ligand's_intrinsic_charge_e": 0.34, "ligand's_Bader_charge_e": 0.4, "electronic_energy_to_part_the_unrelaxed_fragments_kJ_per_mol": 327, "their_relaxation_afterwards_kJ_per_mol": {"the rest": -7, "the ligand": 0}}, "ceilings_on_the_rate": {"method": "A rough ceiling, as no path was searched: the equilibrium constant, times the rate at which the two products would rejoin if every collision of hard spheres 5 Å across did so, and at most kT/h. A barrier to rejoining, a change of spin or the need to line up makes the real rate lower, perhaps by powers of ten. It's the forward rate alone, in the high-pressure limit, so a small molecule at a reactor's pressure can be far slower, and a surface far faster. The rates aren't checked against measurements, and an error of 10 kJ/mol changes one 8-fold at 300 °C. The methods share their entropies, whose error can be tenfold too, and isn't in the spread.", "200 °C": {"log10_of_the_rate_per_s": {"ωB97M-V": -17.5, "PBE0-D3(BJ)": -15.5, "r²SCAN-D4": -14.8, "ωB97M(2)": -17.3, "CCSD(T)": -17.7}, "spread_across_methods_in_powers_of_ten": 2.8, "in_ωB97M-V": {"set_by": "the products' parting", "ΔH_kJ_per_mol": 311, "log10_of_the_prefactor_of_exp(−ΔH/RT)_per_s": 16.8}}, "300 °C": {"log10_of_the_rate_per_s": {"ωB97M-V": -11.5, "PBE0-D3(BJ)": -9.9, "r²SCAN-D4": -9.3, "ωB97M(2)": -11.4, "CCSD(T)": -11.7}, "spread_across_methods_in_powers_of_ten": 2.3, "in_ωB97M-V": {"set_by": "the products' parting", "ΔH_kJ_per_mol": 312, "log10_of_the_prefactor_of_exp(−ΔH/RT)_per_s": 16.9}}, "400 °C": {"log10_of_the_rate_per_s": {"ωB97M-V": -7.3, "PBE0-D3(BJ)": -6.0, "r²SCAN-D4": -5.5, "ωB97M(2)": -7.2, "CCSD(T)": -7.5}, "spread_across_methods_in_powers_of_ten": 2.0, "in_ωB97M-V": {"set_by": "the products' parting", "ΔH_kJ_per_mol": 314, "log10_of_the_prefactor_of_exp(−ΔH/RT)_per_s": 17.0}}}, "species": [{"species": "NHF2", "name": "difluoroamine", "formula": "HF2N", "spin": "singlet", "starts_relaxed": {"by the learned potential": 16, "by DFT, until clearly higher": 3}, "in_PBE0-D3(BJ)": {"bonds_to_the_centre": [{"ligand": "H", "count": 1, "distances_Å": {"N–H": 1.026}, "bond_order": 0.85, "relaxed_force_constant_N_per_m": 638, "ligand's_intrinsic_charge_e": 0.34}, {"ligand": "F", "count": 2, "distances_Å": {"N–F": 1.381}, "bond_order": 0.94, "relaxed_force_constant_N_per_m": 448, "ligand's_intrinsic_charge_e": -0.23}], "angles_degrees": {"F–N–F": [104], "F–N–H": [100]}, "centre's_charge_e": {"intrinsic": 0.11, "Bader": 0.28}, "dipole_moment_D": 1.88, "highest_filled_level_eV": -8.9, "orbital_gap_eV": 8.67, "zero_point_energy_kJ_per_mol": 52.2, "entropy_at_298_K_J_per_mol_K": 252, "strongest_harmonic_infrared_bands_[cm⁻¹,km/mol]": [[524, 2], [944, 179], [1044, 28], [1343, 52], [1484, 22]], "atoms_Å": "N 0.000 0.000 0.000; H 0.883 -0.453 -0.261; F 0.414 1.314 0.107; F -0.115 -0.413 1.313"}}, {"species": "NF2", "name": "nitrogen difluoride", "formula": "F2N", "spin": "doublet", "⟨S²⟩_in_ωB97M-V": 0.753, "starts_relaxed": {"by the learned potential": 8, "by DFT, until clearly higher": 3}, "in_PBE0-D3(BJ)": {"bonds_to_the_centre": [{"ligand": "F", "count": 2, "distances_Å": {"N–F": 1.338}, "bond_order": 1.09, "relaxed_force_constant_N_per_m": 509, "ligand's_intrinsic_charge_e": -0.16}], "angles_degrees": {"F–N–F": [104]}, "centre's_charge_e": {"intrinsic": 0.33, "Bader": 0.63}, "centre's_intrinsic_spin_population": 0.83, "dipole_moment_D": 0.05, "highest_filled_level_eV": -8.79, "orbital_gap_eV": 5.83, "zero_point_energy_kJ_per_mol": 16.3, "entropy_at_298_K_J_per_mol_K": 249, "strongest_harmonic_infrared_bands_[cm⁻¹,km/mol]": [[597, 1], [993, 278], [1142, 64]], "atoms_Å": "N 0.000 0.000 0.000; F -0.205 0.312 1.284; F 1.037 -0.843 0.044"}}, {"species": "H", "name": "hydrogen atom", "formula": "H", "smiles": "[H]", "spin": "doublet", "⟨S²⟩_in_ωB97M-V": 0.75}], "run_times": ["search over shapes, conformers and spins, with the learned potential OrbMol-v2, 2 runs (3 to 4 atoms): 11 to 13 s each on 4 vCPUs (AMD EPYC).", "PBE0-D3(BJ) relaxations and vibrations, in the DFT code, 3 runs (1 to 4 atoms): 4 to 26 s each on 4 vCPUs (AMD EPYC, Intel Xeon).", "single points in four functionals, with PBE0's charges and bond orders, in the DFT code, 3 runs (1 to 4 atoms): 7 to 22 s each on 4 vCPUs (AMD EPYC, Intel Xeon).", "CCSD(T) in a triple-zeta basis, and MP2 in a quadruple-zeta one, in the DFT code, 3 runs (1 to 4 atoms): 2 to 11 s each on 4 vCPUs (AMD EPYC).", "PBE0-D3(BJ) single points of the two unrelaxed fragments, in the DFT code (3 atoms): 5 s on 4 vCPUs (AMD EPYC)."]}